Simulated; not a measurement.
{"reaction": "InMe2(OCH2CF3) → InMe2 + OCH2CF3", "what": "Loss of OCH2CF3 from dimethyl(2,2,2-trifluoroethoxo)indium as a radical, in the gas", "ligands": {"Me": "methyl", "OCH2CF3": "2,2,2-trifluoroethoxo"}, "about": "Each species is calculated as one uncharged molecule in vacuum, in its lowest form found, whatever its form in a real solid, liquid or vapour. Molecules are chosen to fill series, and some have never been made.", "series": ["Loss of OCH2CF3 from MMe2(OCH2CF3) as a radical, in the gas", "Loss of X from InMe2X as a radical, in the gas"], "method": {"program": "The DFT code, in Gaussian basis sets, with all electrons and scalar relativity (X2C).", "structures": "Shapes, conformers and spins were searched with the learned potential OrbMol-v2. The lowest few of each spin were then relaxed in PBE0-D3(BJ), which also gave the harmonic vibrations. That used x2c-TZVPPall on C and H, and the energies' basis on other atoms.", "energies": "Single points on those structures, each with a search for lower electronic states, in x2c-TZVPPall (quadruple zeta from K on) with added diffuse functions, and with no counterpoise correction. Open shells are unrestricted, and so is a singlet where that lowers it. Each species has the spin that is lowest in ωB97M-V, which is the main method. ωB97M(2) is a double hybrid.", "CCSD(T)": "On restricted Hartree–Fock orbitals, in x2c-TZVPPall, plus MP2's change on going to x2c-QZVPPall with added diffuse functions. Hf to Hg instead have cc-pwCVTZ-PP and cc-pwCVQZ-PP, with core potentials. The valence is correlated, with any shells just under it, and the rest is frozen. It isn't extrapolated to a complete basis.", "thermal_terms": "An ideal gas at 1 bar, of rigid rotors with PBE0-D3(BJ)'s unscaled harmonic vibrations. The entropy of modes under about 100 cm⁻¹ is damped by Grimme's formula. Only one conformer counts, so entropies and free energies of floppy molecules are rough. All the methods share these terms, and the spin–orbit shift.", "charges_and_bond_orders": "Intrinsic charges and spin populations come from the DFT code's own form of intrinsic atomic orbitals, and bond orders are Wiberg–Mayer indices in similar orbitals.", "spin_orbit_coupling": "Its shift is that of self-consistent two-component PBE0, in a triple-zeta basis with spin–orbit core potentials on heavy atoms. A light degenerate radical has its first-order lowering instead, and a free F, Cl or Br atom has its hydride's shift plus that lowering (an atom's from the DFT code's built-in PBE atom)."}, "check_against_measurements": "This reaction counts as unchecked, as the check had too few cases like it. On 36 measured main-group bond enthalpies (nearly all to H, halogens or alkyls, and none of them to Ga or In), ωB97M-V is off by a mean of 10 kJ/mol (3.1%), and passes the marks that were set beforehand.", "check_of_the_search": "Of 139 random reactions that were searched again, with 2.5 times the effort and other random starts, 0 of 263 species and 2 of 32 saddles came out over 4 kJ/mol lower. The largest fall in a barrier was 41 kJ/mol (13%). The reaction enthalpies moved by a mean of 0.1 kJ/mol (0.04%). That leaves out 1 whose repeat hadn't ended.", "products_less_reactants": {"enthalpy_at_298_K_kJ_per_mol": {"ωB97M-V": 361.5, "PBE0-D3(BJ)": 341.1, "r²SCAN-D4": 340.3, "ωB97M(2)": 368.0, "CCSD(T)": 370.1}, "agreement": "The 5 values agree on its sign. They span 30 kJ/mol, or 8% of ωB97M-V's.", "its_parts_kJ_per_mol": {"ωB97M-V electronic energy": 376.3, "spin–orbit shift": -0.3, "PBE0-D3(BJ) zero-point energy": -15.2, "heating to 298 K": 0.8}, "PBE0-D3(BJ)_entropy_at_298_K_J_per_mol_K": 186, "ωB97M-V_Gibbs_energy_at_1_bar_kJ_per_mol": {"298 K": 306, "500 K": 265, "700 K": 225}, "D3(BJ)_dispersion's_part_of_PBE0's_value_kJ_per_mol": 9.0}, "the_broken_bond_in_PBE0-D3(BJ)": {"ligand": "OCH2CF3", "distances_Å": {"In–O": 2.038}, "bond_order": 0.66, "relaxed_force_constant_N_per_m": 216, "ligand's_intrinsic_charge_e": -0.55, "ligand's_Bader_charge_e": -0.73, "electronic_energy_to_part_the_unrelaxed_fragments_kJ_per_mol": 380, "their_relaxation_afterwards_kJ_per_mol": {"the rest": -18, "the ligand": -7}}, "ceilings_on_the_rate": {"method": "A rough ceiling, as no path was searched: the equilibrium constant, times the rate at which the two products would rejoin if every collision of hard spheres 5 Å across did so, and at most kT/h. A barrier to rejoining, a change of spin or the need to line up makes the real rate lower, perhaps by powers of ten. It's the forward rate alone, in the high-pressure limit, so a small molecule at a reactor's pressure can be far slower, and a surface far faster. The rates aren't checked against measurements, and an error of 10 kJ/mol changes one 8-fold at 300 °C. The methods share their entropies, whose error can be tenfold too, and isn't in the spread.", "200 °C": {"log10_of_the_rate_per_s": {"ωB97M-V": -20.2, "PBE0-D3(BJ)": -17.9, "r²SCAN-D4": -17.9, "ωB97M(2)": -20.9, "CCSD(T)": -21.1}, "spread_across_methods_in_powers_of_ten": 3.3, "in_ωB97M-V": {"set_by": "the products' parting", "ΔH_kJ_per_mol": 360, "log10_of_the_prefactor_of_exp(−ΔH/RT)_per_s": 19.6}}, "300 °C": {"log10_of_the_rate_per_s": {"ωB97M-V": -13.2, "PBE0-D3(BJ)": -11.3, "r²SCAN-D4": -11.2, "ωB97M(2)": -13.8, "CCSD(T)": -14.0}, "spread_across_methods_in_powers_of_ten": 2.7, "in_ωB97M-V": {"set_by": "the products' parting", "ΔH_kJ_per_mol": 360, "log10_of_the_prefactor_of_exp(−ΔH/RT)_per_s": 19.6}}, "400 °C": {"log10_of_the_rate_per_s": {"ωB97M-V": -8.2, "PBE0-D3(BJ)": -6.6, "r²SCAN-D4": -6.6, "ωB97M(2)": -8.7, "CCSD(T)": -8.9}, "spread_across_methods_in_powers_of_ten": 2.3, "in_ωB97M-V": {"set_by": "the products' parting", "ΔH_kJ_per_mol": 359, "log10_of_the_prefactor_of_exp(−ΔH/RT)_per_s": 19.6}}}, "species": [{"species": "InMe2(OCH2CF3)", "name": "dimethyl(2,2,2-trifluoroethoxo)indium", "formula": "C4H8F3InO", "spin": "singlet", "starts_relaxed": {"by the learned potential": 32, "by DFT, until clearly higher": 3}, "in_PBE0-D3(BJ)": {"bonds_to_the_centre": [{"ligand": "Me", "count": 2, "distances_Å": {"In–C": 2.138}, "bond_order": 0.86, "relaxed_force_constant_N_per_m": 197, "ligand's_intrinsic_charge_e": -0.29}, {"ligand": "OCH2CF3", "count": 1, "distances_Å": {"In–O": 2.038}, "bond_order": 0.66, "relaxed_force_constant_N_per_m": 216, "ligand's_intrinsic_charge_e": -0.55}], "angles_degrees": {"C–In–C": [143], "C–In–O": [106, 111]}, "centre's_charge_e": {"intrinsic": 1.12, "Bader": 1.4}, "dipole_moment_D": 3.35, "highest_filled_level_eV": -7.46, "orbital_gap_eV": 6.53, "zero_point_energy_kJ_per_mol": 309.6, "entropy_at_298_K_J_per_mol_K": 476, "strongest_harmonic_infrared_bands_[cm⁻¹,km/mol]": [[1164, 159], [1180, 120], [1200, 356], [1282, 79], [1316, 111]], "atoms_Å": "In 0.000 0.000 0.000; C -0.686 -0.696 1.902; H 0.143 -0.984 2.545; H -1.262 0.091 2.389; H -1.337 -1.558 1.751; C 1.710 0.036 -1.270; H 1.641 0.913 -1.912; H 2.637 0.064 -0.701; H 1.711 -0.857 -1.896; F -4.579 -0.529 -0.957; C -3.303 -0.308 -1.298; F -3.238 -0.285 -2.630; F -2.595 -1.394 -0.897; C -2.764 0.956 -0.656; O -1.427 1.127 -0.920; H -3.358 1.784 -1.063; H -3.011 0.873 0.415"}}, {"species": "InMe2", "name": "dimethylindium", "formula": "C2H6In", "spin": "doublet", "⟨S²⟩_in_ωB97M-V": 0.754, "starts_relaxed": {"by the learned potential": 16, "by DFT, until clearly higher": 1}, "in_PBE0-D3(BJ)": {"bonds_to_the_centre": [{"ligand": "Me", "count": 2, "distances_Å": {"In–C": 2.196}, "bond_order": 0.87, "relaxed_force_constant_N_per_m": 154, "ligand's_intrinsic_charge_e": -0.31}], "angles_degrees": {"C–In–C": [118]}, "centre's_charge_e": {"intrinsic": 0.63, "Bader": 0.77}, "centre's_intrinsic_spin_population": 0.71, "dipole_moment_D": 0.25, "highest_filled_level_eV": -4.88, "orbital_gap_eV": 2.68, "zero_point_energy_kJ_per_mol": 181.3, "entropy_at_298_K_J_per_mol_K": 340, "strongest_harmonic_infrared_bands_[cm⁻¹,km/mol]": [[467, 48], [718, 47], [3043, 39], [3134, 24], [3164, 14]], "atoms_Å": "In 0.000 0.000 0.000; C 1.225 0.946 -1.559; H 1.843 1.720 -1.097; H 1.878 0.186 -1.992; H 0.613 1.384 -2.345; C 0.968 -0.555 1.892; H 0.259 -0.539 2.718; H 1.372 -1.564 1.794; H 1.788 0.138 2.093"}}, {"species": "OCH2CF3", "name": "2,2,2-trifluoroethoxyl radical", "formula": "C2H2F3O", "smiles": "[O]CC(F)(F)F", "spin": "doublet", "⟨S²⟩_in_ωB97M-V": 0.754}], "run_times": ["search over shapes, conformers and spins, with the learned potential OrbMol-v2, 3 runs (8 to 17 atoms): 23 to 104 s each on 4 vCPUs (AMD EPYC, Intel Xeon).", "PBE0-D3(BJ) relaxations and vibrations, in the DFT code (17 atoms): 608 s on 8 vCPUs (AMD EPYC).", "single points in four functionals, with PBE0's charges and bond orders, in the DFT code (17 atoms): 90 s on 8 vCPUs (AMD EPYC).", "PBE0-D3(BJ) relaxations and vibrations, in the DFT code, 2 runs (8 to 9 atoms): 76 to 200 s each on 4 vCPUs (AMD EPYC).", "single points in four functionals, with PBE0's charges and bond orders, in the DFT code, 2 runs (8 to 9 atoms): 70 to 88 s each on 4 vCPUs (AMD EPYC).", "PBE0 single points without and with spin–orbit coupling, in the DFT code (17 atoms): 15 s on 8 vCPUs (AMD EPYC).", "CCSD(T) in a triple-zeta basis, and MP2 in a quadruple-zeta one, in the DFT code (17 atoms): 563 s on 16 vCPUs (AMD EPYC).", "PBE0 single points without and with spin–orbit coupling, in the DFT code, 2 runs (8 to 9 atoms): 22 to 41 s each on 4 vCPUs (AMD EPYC).", "CCSD(T) in a triple-zeta basis, and MP2 in a quadruple-zeta one, in the DFT code, 2 runs (8 to 9 atoms): 49 to 290 s each on 8 vCPUs (AMD EPYC).", "PBE0-D3(BJ) single points of the two unrelaxed fragments, in the DFT code (9 atoms): 13 s on 4 vCPUs (AMD EPYC)."]}